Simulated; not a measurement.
{"formula": "La3Au7Ge4", "space_group": "C2/m", "property": "orbital make-up of the electronic states", "method": {"name": "r²SCAN, with Löwdin's projections of the states", "program": "our DFT code", "known_error": "In our tests on 61 crystals, our DFT code and VASP agreed within 0.05 eV on a centre and 1 point on a share nine times in ten, but another choice of orbitals often changes a share by 10 to 60% of itself, and typically moves a centre by 0.1 eV, or by 0.3 for an early metal's d and 0.7 for a metal's p."}, "notes": ["Our DFT code projects the states on free atoms' orbitals, made orthogonal by Löwdin's method, and our own script averages over energy, so counts and shares are approximate.", "A shell's centre is the mean energy of the middle 80% of its filled states, over all its element's atoms, and its marks are the means around their 10% and 90% points. Its count includes its share of the bonds, so a formally empty shell has one too.", "Energies are from the Fermi level, and states are counted down to −12 eV, or −17 for La 5d, Ge 4s and Ge 4p. A shell may have gaps between its marks, so its centre is a mean and needn't be a level. Weight in a distant band can pull a mark far out, and the centre too.", "Densities of states are of both spins, and are converged to about 5%, except beside narrow peaks and in dips. Those at the Fermi level are averaged over about 0.1 eV, so beside a steep edge they take in its tail.", "The rest of the states lies in shells that aren't named, such as most elements' outer s, or in no orbital, as between the atoms. Most metals' empty p shells aren't projected on, so their neighbours' counts and shares take in part of that weight.", "The d shell of La is wide enough to take in part of the neighbours' states, so its weight in the filled states and at the Fermi level can be too high.", "The f shell of La is empty in the free atom, so its count is mixed in from other states, and its weight in the filled states and at the Fermi level depends much on the projection.", "These states are calculated without spin–orbit coupling, which would split Au 5d."], "structure": {"cell": {"a": 16.578, "b": 4.475, "c": 9.754, "beta": 125.68}, "sites": [["La", "2a", 0, 0, 0], ["La", "4i", 0.3099, 0, 0.3082], ["Au", "2c", 0, 0, 0.5], ["Au", "4i", 0.1465, 0, 0.4084], ["Au", "4i", 0.3338, 0, 0.974], ["Au", "4i", 0.4906, 0, 0.6978], ["Ge", "4i", 0.1306, 0, 0.8481], ["Ge", "4i", 0.3318, 0, 0.7073]], "relaxed_in": "r²SCAN", "starting_structure": "a calculated one from the Alexandria database"}, "values": {"filled_shells": {"La 5d": {"electrons_per_atom": 2.2, "centre_eV": -2.94, "lower_mark_eV": -7.7, "upper_mark_eV": -0.4}, "La 4f": {"electrons_per_atom": 0.2, "centre_eV": -2.19, "lower_mark_eV": -5.7, "upper_mark_eV": -0.2}, "Au 5d": {"electrons_per_atom": 9.6, "centre_eV": -4.84, "lower_mark_eV": -6.1, "upper_mark_eV": -3.2}, "Ge 4s": {"electrons_per_atom": 1.5, "centre_eV": -8.64, "lower_mark_eV": -10.2, "upper_mark_eV": -2.7}, "Ge 4p": {"electrons_per_atom": 3.0, "centre_eV": -3.09, "lower_mark_eV": -6.4, "upper_mark_eV": -0.5}}, "states_at_the_fermi_level_per_eV_per_atom": 0.35, "mean_states_per_eV_per_atom_in_ranges_from_the_fermi_level": {"−1.5 to 0 eV": 0.49, "−0.3 to 0 eV": 0.37, "0 to 0.3 eV": 0.38, "0 to 1.5 eV": 0.36}, "shares_at_the_fermi_level_percent": {"La 5d": 34, "Ge 4p": 30, "Au 5d": 12, "La 4f": 5, "Ge 4s": 3, "the rest": 17}, "states_at_the_fermi_level_per_eV_per_atom_of_its_element": {"La 5d": 0.56, "La 4f": 0.081, "Au 5d": 0.086, "Ge 4s": 0.031, "Ge 4p": 0.37}}, "ground_state": {"method": "r²SCAN", "program": "our DFT code", "energy_above_hull_meV_per_atom": 30, "magnetic_order": "none"}, "notes_on_the_results": {"notes": ["Within 1.5 eV of the Fermi level the density of states, per eV and atom and averaged over about 0.1 eV, is highest (0.61) at the upper end of that range. Within 1.5 eV of the Fermi level it is lowest (0.23) at +0.95 eV."]}, "run_times": {"this_property": ["Our DFT code, r²SCAN single point with density of states (14 atoms, 9×9×9 k-mesh, 16×16×16 k-mesh for the density of states): 3.7 min on 16 vCPUs (AMD EPYC)."]}}